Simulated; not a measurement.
{"property": "adsorption energy", "adsorbate": "H2O", "adsorbate_name": "water", "adsorbate_formula": "H2O", "surface": "bare MgO(100)", "series": ["Adsorption of the hydrides of C, N, O and F on bare MgO(100), changing the element", "Adsorption of water and the alcohols, ROH, on bare MgO(100), changing the group R", "Adsorption of OHx on bare MgO(100), changing the number of H", "Adsorption of oxidants on bare MgO(100), changing the oxidant", "Adsorption of H2O on bare oxides, changing the oxide"], "definition": "The energy of the slab with one adsorbate, less those of the relaxed clean slab and the free adsorbate, so that a negative one means binding. It has no zero-point, thermal or spin–orbit term.", "method": "Plane-wave PAW DFT, with a dipole correction and Gaussian smearing of 0.01 eV, extrapolated to none. r²SCAN+rVV10 relaxed the slabs at a cutoff of 570 eV with the Γ point. rev-vdW-DF2, RPBE-D3, HSE06-D3 and ωB97M-V are self-consistent single points on those structures, at 510 eV (570 for ωB97M-V). D3 is the dftd3 library's, with zero damping for RPBE and Becke–Johnson damping for HSE06. The free adsorbate is in a box, at Γ. The DFT code's cutoffs are the middle of a smooth edge, and its single points have its search for lower electronic states. The slab's runs have no spin, and that with the adsorbate was tested for a magnetic state.", "slab": "The slab was cut from the bulk crystal, with 3 planes, of which the lowest is held. Its back is bare and relaxed. Its cell has 48 Mg and 48 O, and one adsorbate on one side, which is 0.71 per nm².", "search": "The learned potential PET-MAD with D3 proposed poses from 80 starts and 24 further moves. DFT took a few steps in 6 trials, and went on to relax 4. The search was for the whole molecule, and didn't look for its reactions, whose products may lie much lower. Starts were put in contact, so a barrier may lie between the gas and a structure here.", "known_errors": "Against 25 measured energies of small molecules on bare MgO, TiO₂ and ZnO, r²SCAN+rVV10 passed our check. It missed them by 0.12 eV on average (20% of their mean), always binding too strongly, and changes between like cases by 0.08 eV (23%). The other methods' errors in the energies were 9% in rev-vdW-DF2, 17% in RPBE-D3, 24% in HSE06-D3 and 19% in ωB97M-V. In 76 adsorptions of molecules on silicon and, less often, its oxide and nitride, mostly weak ones, the mean differences from our values corrected to CCSD(T) were 8% (0.05 eV) for r²SCAN+rVV10, 10% for rev-vdW-DF2, 12% for ωB97M-V, 15% for RPBE-D3 and 17% for HSE06-D3. In 70 random cases, two searches that were at least as thorough as this one differed by over 0.05 eV in five (by up to 1.2 eV, or about 50%), and in a sixth only one of them found a minimum with the molecule whole. So a lower structure is missed in a few per cent or more. In 25 cases, 1.3 to 2 times the area moved the energy by 0.02 eV on average (1%), and 0.19 at most. In 27 cases on nine crystalline faces, a slab half as thick again moved it by 0.01 eV on average (1%) and 0.08 at most, but on rutile TiO₂(110) the thickness moved it by up to 0.3 eV (12%).", "adsorption_energy_eV": {"r²SCAN+rVV10": -0.65, "rev-vdW-DF2": -0.53, "RPBE-D3": -0.56, "HSE06-D3": -0.64, "ωB97M-V": -0.58}, "agreement": "The 5 functionals agree on the sign. They span 0.12 eV, or 18% of r²SCAN+rVV10's value.", "log10_of_the_desorption_rate_per_s": {"about": "Only an estimate, which takes the binding energy for the barrier. Its prefactor of 1e15 per second is assumed, and could be off by two or three powers of ten. Each 0.1 eV of error in the energy is about another, and r²SCAN+rVV10 mostly binds too strongly, so the true rate is probably higher, and may lie outside the range. A reaction may come first.", "150 °C": {"r²SCAN+rVV10": 7, "range_over_the_functionals": [7, 9]}, "300 °C": {"r²SCAN+rVV10": 9, "range_over_the_functionals": [9, 10]}}, "in_r²SCAN+rVV10": {"geometry": {"about": "A bond here is a distance within 0.4 Å of the sum of two covalent radii, or 0.3 Å with H.", "binding": "Its O is bonded to 1 Mg of the surface. It donates 1 hydrogen bond.", "bonds_to_the_surface": {"adsorbate O (which had bonds to 2 H) to surface Mg (which had bonds to 5 O)": {"ang": [2.19], "bond_index_ICOBI": [0.11]}}, "hydrogen_bonds_ang": [{"adsorbate O–H···O": 1.76}], "height_of_its_lowest_O_over_the_outermost_Mg_and_O_ang": 2.18, "its_most_changed_bonds_free_and_adsorbed_ang": {"O–H": [[0.96, 0.996], [0.96, 0.963]]}, "angles_free_and_adsorbed_deg": {"at its bonded O": [[104.4], [105.3]]}, "largest_move_in_the_slab_but_for_H_ang": {"Mg": 0.11}, "shortest_distance_to_its_periodic_images_ang": 10.55}, "parts_of_the_energy_eV": {"straining_the_slab": 0.1, "straining_the_adsorbate": 0.03, "joining_the_two_in_those_shapes": -0.78}, "rVV10's_term_within_the_whole_eV": -0.1, "bader_charges_e": {"net_on_the_adsorbate's_atoms": -0.07, "at_its_closest_bonds_before_and_after": {"adsorbate O (which had bonds to 2 H)": [-1.14, -1.25], "surface Mg (which had bonds to 5 O)": [1.74, 1.75]}}, "dipole_of_the_free_adsorbate_debye": 1.84, "shift_of_the_vacuum_level_on_adsorption_eV": 0.06, "vibrations": {"about": "Harmonic and unscaled. The slab is fixed but for atoms bonded to the adsorbate (unless 6.5 or more times as heavy as their partner), so some modes are partly the slab's. The zero-point change is with all of it fixed. The adsorbed list has only modes with over 12% of their kinetic energy on the adsorbate. Modes against the surface are rough, and those under 100 cm⁻¹ aren't listed.", "free_per_cm": [3914, 3808, 1639], "adsorbed_per_cm": [3814, 3156, 1648, 877, 532, 440, 358, 204, 131], "change_of_zero_point_energy_on_adsorption_eV": 0.09}, "other_relaxed_structures": [{"binding": "Its O is bonded to 1 Mg of the surface. It donates 2 hydrogen bonds.", "closest_bonds": ["adsorbate O (which had bonds to 2 H) to surface Mg (which had bonds to 5 O), 2.20 Å"], "energy_from_the_same_zero_eV": -0.65}], "structure": {"about": "In Å, from the slab's nearest atom, with z along the outward normal.", "cell_ang": [[11.866, 0.0, 0.0], [0.0, 11.866, 0.0], [0.0, 0.0, 21.0]], "adsorbate": ["O -1.08 1.16 2.11", "H -0.55 1.91 2.38", "H -0.45 0.57 1.60"], "nearest_atoms_of_the_slab": ["O 0.00 0.00 0.00", "Mg -1.56 1.54 0.00", "O -0.01 3.00 -0.04", "Mg 1.48 1.52 -0.12", "Mg -1.53 -1.47 -0.10", "O -3.01 0.01 -0.07", "Mg 1.47 -1.47 -0.09", "O -3.01 3.01 -0.06", "Mg -1.51 4.48 -0.10", "O 2.94 0.03 -0.05", "Mg -0.04 0.03 -2.16"]}}, "orbital_levels_from_the_vacuum_eV": {"about": "A thin slab's edges differ from a thick crystal's, and may be those of either face. An empty level within 1.2 eV of the vacuum is left out.", "r²SCAN+rVV10": {"clean_slab_over_the_whole_zone": {"highest_filled": -5.45, "lowest_empty": -1.36}, "free_adsorbate": {"highest_filled": -7.59}, "with_the_adsorbate_on_the_mesh": {"highest_filled": -5.51, "lowest_empty": -1.43, "shares_of_those_on_the_adsorbate": [0.0, 0.09]}}, "HSE06": {"clean_slab_over_the_whole_zone": {"highest_filled": -6.1, "lowest_empty": -1.22}, "free_adsorbate": {"highest_filled": -8.68}, "with_the_adsorbate_on_the_mesh": {"highest_filled": -6.17, "lowest_empty": -1.3, "shares_of_those_on_the_adsorbate": [0.0, 0.1]}}}, "runs_below": "They are those on the slab with its adsorbate, and any that ran out of memory. The references' had like inputs, and are left out with their warnings. The first steps were stopped after six on purpose, which the DFT code can call a failure.", "run_times": ["search for poses with the learned potential PET-MAD-S 1.6.0 and D3 (99 atoms): 633 s on 16 vCPUs (AMD EPYC).", "r²SCAN+rVV10 first steps from several poses in the DFT code, 2 runs (99 atoms): 161 to 186 s each on 8 vCPUs (AMD EPYC).", "r²SCAN+rVV10 relaxation, 3 runs (99 atoms): 63 to 94 s each on 8 vCPUs (AMD EPYC).", "r²SCAN+rVV10 forces at displaced structures, for vibrations, in the DFT code (99 atoms): 466 s on 8 vCPUs (AMD EPYC).", "r²SCAN+rVV10 single point, 2 runs (99 atoms): 94 to 135 s each on 8 vCPUs (AMD EPYC).", "rev-vdW-DF2 and RPBE single points (99 atoms): 33 s on 8 vCPUs (AMD EPYC).", "HSE06 single point (99 atoms): 19 s on one H200.", "ωB97M-V single point (99 atoms): 19 s on one H200."]}